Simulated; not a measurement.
{"formula": "Zr2Co3Ni4", "space_group": "Fmmm", "property": "Bader charges", "method": {"name": "r²SCAN, with Bader's analysis of the density", "program": "our DFT code", "known_error": "In our tests on over 100 crystals, our DFT code's and VASP's mean charges of an element differed by 0.01 e in the median, and by about 0.3 e at most, in perchlorates, where our DFT code's match a calculation with all the electrons."}, "notes": ["Sites are numbered by element in the order of the structure's list, and are given only where an element's atoms differ by 0.05 e or more.", "A Bader charge is not an oxidation state: in a salt it's usually smaller, and in an alloy it also counts how the atoms share the space.", "Our own script averages the atoms' charges, and gives any maximum of the density on a bond between two like atoms of a non-metal or metalloid to those atoms.", "Electrons between the atoms, as in an electride, count as an atom's unless the density has a maximum there.", "The remaining notes are on the crystal's structure and ground state.", "r²SCAN puts the magnetic metals Cr, Fe and Co too low in energy beside many of their compounds, so one that has been made can seem unstable, most of all where that element is among its competing phases.", "r²SCAN can give a metal moments that are too large, or that the real one lacks, and can choose the wrong order."], "caution": "The crystal's structure or ground state is in some doubt; see the notes after the results.", "structure": {"cell": {"a": 4.593, "b": 8.238, "c": 12.201}, "sites": [["Zr", "8i", 0, 0, 0.3629], ["Co", "4a", 0, 0, 0], ["Co", "8e", 0.25, 0.25, 0], ["Ni", "16m", 0, 0.166, 0.1722]], "relaxed_in": "r²SCAN", "starting_structure": "a calculated one from the Alexandria database"}, "values": {"mean_charges_e": {"Zr": 1.62, "Co": -0.34, "Ni": -0.56}, "charges_of_unlike_sites_e": {"Co1": -0.4, "Co2": -0.31}, "mean_basin_volumes_Å3": {"Zr": 12.8, "Co": 12.2, "Ni": 13.3}}, "ground_state": {"method": "r²SCAN", "program": "our DFT code", "energy_above_hull_meV_per_atom": 14, "magnetic_order": "ferromagnetic", "kind_of_order_is_decided_in_this_method": false}, "notes_on_the_results": {"notes": ["The remaining notes are on the crystal's structure and ground state.", "The magnetic order is undecided, since the lowest states are too close to rank with confidence."]}, "run_times": {"this_property": ["Our DFT code, r²SCAN single point with Bader charges (9 atoms, 768 k-points, spin-polarised): 50 s on 16 vCPUs (AMD EPYC)."]}}